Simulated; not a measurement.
{"formula": "VSe2O6", "space_group": "P4cc", "property": "orbital make-up of the electronic states", "method": {"name": "r²SCAN+U (U = 1 eV on V), with Löwdin's projections of the states", "program": "our DFT code", "known_error": "In our tests on eleven compounds of Cr to Ni, VASP's U, which acts on other orbitals than our DFT code's, gave the d states 1 to 9 points more of the valence edge, in one made the lowest empty state another band's, and moved the d states' centre up by up to 0.4 eV and the anion's p down by up to 0.6 in the five where those were compared, while another choice of orbitals often changes a share by 10 to 60% of itself."}, "notes": ["Our DFT code projects the states on free atoms' orbitals, made orthogonal by Löwdin's method, and our own script averages over energy, so counts and shares are approximate.", "A shell's centre is the mean energy of the middle 80% of its filled states, over all its element's atoms, and its marks are the means around their 10% and 90% points. Its count includes its share of the bonds, so a formally empty shell has one too.", "What a shell has below the lowest energy that is counted, as in the 2s bands of N, O and F, is left out, so its count can be short.", "Energies are from the valence-band top, and states are counted down to −12 eV. A shell may have gaps between its marks, so its centre is a mean and needn't be a level. Weight in a distant band can pull a mark far out, and the centre too.", "The U lowers the filled states of the shell that it acts on and raises the empty ones, so these figures depend on its size.", "The shares of the highest filled and the lowest empty state are means over any states that are degenerate with them. Those within 0.3 eV can differ, since a flatter band nearby can outweigh that state.", "The rest of the states lies in shells that aren't named, such as most elements' outer s, or in no orbital, as between the atoms. Most metals' empty p shells aren't projected on, so their neighbours' counts and shares take in part of that weight.", "These states are calculated without spin–orbit coupling, which would split Se 4p.", "The remaining notes are on the crystal's structure and ground state.", "A real form can lie above another if it is made at high pressure or temperature. DFT can also misrank two forms, as r²SCAN puts rutile above anatase, and hcp Co above bcc.", "r²SCAN+U can choose the wrong magnetic order, or give one to a crystal that really has none.", "A U can give moments to a compound with one d electron that really has none, as it does the metal SrVO₃, and VO₂, whose ions really pair."], "caution": "The crystal's structure or ground state is in some doubt; see the notes after the results.", "values": {"filled_shells": {"V 3d": {"electrons_per_atom": 3.0, "centre_eV": -3.24, "lower_mark_eV": -6.3, "upper_mark_eV": -0.1}, "Se 4p": {"electrons_per_atom": 2.0, "centre_eV": -5.93, "lower_mark_eV": -7.7, "upper_mark_eV": -2.3}, "O 2p": {"electrons_per_atom": 4.7, "centre_eV": -3.83, "lower_mark_eV": -7.0, "upper_mark_eV": -1.9}}, "shares_within_0.3_eV_of_the_valence_band_top_percent": {"V 3d": 71, "O 2p": 23, "Se 4p": 4, "the rest": 2}, "shares_within_0.3_eV_of_the_conduction_band_bottom_percent": {"V 3d": 69, "O 2p": 23, "Se 4p": 5, "the rest": 3}, "shares_of_the_highest_filled_state_percent": {"V 3d": 69, "O 2p": 26, "Se 4p": 3, "the rest": 2}, "shares_of_the_lowest_empty_state_percent": {"V 3d": 71, "O 2p": 24, "Se 4p": 3, "the rest": 3}, "other_spins_edge_below_the_valence_band_top_eV": 0.07, "other_spins_edge_above_the_conduction_band_bottom_eV": 0.35, "top_and_bottom_have_opposite_spins": false}, "structure": {"cell": {"a": 11.269, "c": 7.845}, "sites": [["V", "2a", 0, 0, 0], ["V", "2b", 0.5, 0.5, 0.2477], ["V", "4c", 0, 0.5, 0.074], ["Se", "8d", 0.1021, 0.2406, 0.1716], ["Se", "8d", 0.2825, 0.3679, 0.5679], ["O", "2a", 0, 0, 0.2921], ["O", "2b", 0.5, 0.5, 0.4562], ["O", "4c", 0, 0.5, 0.2789], ["O", "8d", 0.0926, 0.3512, 0.0296], ["O", "8d", 0.1216, 0.1228, 0.5423], ["O", "8d", 0.1446, 0.4049, 0.5211], ["O", "8d", 0.2546, 0.2548, 0.7335], ["O", "8d", 0.3277, 0.4748, 0.7057]], "relaxed_in": "r²SCAN+U (U = 1 eV on V)", "starting_structure": "a calculated one from the Materials Project"}, "ground_state": {"method": "r²SCAN+U", "program": "our DFT code", "energy_above_hull_meV_per_atom": 15, "magnetic_order": "ferrimagnetic", "kind_of_order_is_decided_in_this_method": false}, "notes_on_the_results": {"notes": ["The remaining notes are on the crystal's structure and ground state.", "The crystal lies 15 meV per atom above another structure of this formula, one built by analogy with a form of MnSe₂O₆, in space group P2_1/c.", "The magnetic order is undecided, since the lowest states are too close to rank with confidence.", "The gap depends on the order: in r²SCAN+U and on the same k-points, another state, with opposed spins and no net moment, has a gap that is 0.20 eV wider.", "The electrons with a U may settle in several states, and this is the lowest that a search found in this cell."]}, "run_times": {"this_property": ["Our DFT code, r²SCAN+U single point with density of states (72 atoms, 36 k-points, 175-point k-mesh for the density of states, spin-polarised): 16 min on 16 vCPUs (AMD EPYC)."]}}